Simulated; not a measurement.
{"formula": "Cu5Zn", "space_group": "Cmmm", "property": "Bader charges", "method": {"name": "r²SCAN, with Bader's analysis of the density", "program": "our DFT code", "known_error": "In our tests on over 100 crystals, our DFT code's and VASP's mean charges of an element differed by 0.01 e in the median, and by about 0.3 e at most, in perchlorates, where our DFT code's match a calculation with all the electrons."}, "notes": ["A Bader charge is not an oxidation state: in a salt it's usually smaller, and in an alloy it also counts how the atoms share the space.", "Our own script averages the atoms' charges, and gives any maximum of the density on a bond between two like atoms of a non-metal or metalloid to those atoms.", "Electrons between the atoms, as in an electride, count as an atom's unless the density has a maximum there."], "structure": {"cell": {"a": 3.574, "b": 10.871, "c": 3.63}, "sites": [["Cu", "2a", 0, 0, 0], ["Cu", "4i", 0, 0.3317, 0], ["Cu", "4j", 0, 0.1676, 0.5], ["Zn", "2c", 0.5, 0, 0.5]], "relaxed_in": "r²SCAN", "starting_structure": "a calculated one from the Alexandria database"}, "values": {"mean_charges_e": {"Cu": -0.05, "Zn": 0.24}, "mean_basin_volumes_Å3": {"Cu": 11.8, "Zn": 11.6}}, "ground_state": {"method": "r²SCAN", "program": "our DFT code", "energy_above_hull_meV_per_atom": 3, "magnetic_order": "none"}, "run_times": {"this_property": ["Our DFT code, r²SCAN single point with Bader charges (6 atoms, 1,344 k-points): 29 s on 4 vCPUs (AMD EPYC)."]}}